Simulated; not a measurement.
{"formula": "BaOs(PO4)2", "space_group": "C2/m", "property": "electric field gradients and quadrupole couplings", "method": {"name": "r²SCAN", "program": "dft", "known_error": "These runs use the DFT code's usual PAW data, as the ground state did."}, "notes": ["The gradients are for atoms at rest. Vzz is the tensor's principal value of largest size. A coupling is the size of eQVzz/h, for the isotope's tabulated quadrupole moment Q (Stone, IAEA, INDC(NDS)-0833, 2021). A site's number counts its element's sites in the structure's order.", "Spin–orbit coupling is left out, which can move the gradients at and beside Os. In our tests it moved some heavy elements' by next to nothing, and Bi's in Bi₂Se₃ by over half.", "We haven't compared a gradient at Os with measurement, so the known error doesn't cover it.", "The gradients are those of the magnetic state, whose order, uneven filling of the orbitals or slight distortion can give a site a gradient or an asymmetry that the structure's symmetry forbids. Where it makes a site's atoms differ, the largest is given. An NQR line leaves out the hyperfine field of that order, which would split it.", "The gradient at Os depends on how its open d shell is filled, which spin–orbit coupling, left out here, can change. In our tests on four salts of Fe with nearly degenerate d orbitals, the splittings were mostly 1.6 to 3 times too large.", "The remaining notes are on the crystal's structure and ground state.", "With spin–orbit coupling a gap in r²SCAN is usually too narrow, so it needn't be nearer the real one than the gap without.", "The magnetic orders were compared without spin–orbit coupling, which is strong on Os, and can change which is lowest.", "r²SCAN can choose the wrong magnetic order, or give one to a crystal that really has none."], "caution": "The crystal's structure or ground state is in some doubt; see the notes after the results.", "structure": {"cell": {"a": 8.129, "b": 5.242, "c": 7.807, "beta": 95.17}, "sites": [["Ba", "2a", 0, 0, 0], ["Os", "2c", 0, 0, 0.5], ["P", "4i", 0.3714, 0, 0.7026], ["O", "4i", 0.2404, 0, 0.5483], ["O", "4i", 0.3118, 0, 0.8804], ["O", "8j", 0.0188, 0.2585, 0.3122]], "relaxed_in": "r²SCAN", "starting_structure": "a calculated one, made by putting other elements into a structure from the Materials Project or the Crystallography Open Database and relaxing it with the learned potential PET-OMat"}, "values": {"sites": {"Ba": {"Vzz_1e21_V_per_m2": -14.0, "asymmetry": 0.1, "isotope": "137Ba", "quadrupole_coupling_size_MHz": 79.8, "highest_NQR_line_MHz": 40.0}, "Os": {"Vzz_1e21_V_per_m2": -39.7, "asymmetry": 0.38, "Vzz_axis": "at 56° to its shortest bond (to O)", "isotope": "189Os", "quadrupole_coupling_size_MHz": 825, "highest_NQR_line_MHz": 422}, "P": {"Vzz_1e21_V_per_m2": -2.88, "asymmetry": 0.12}, "O1": {"Vzz_1e21_V_per_m2": 11.2, "asymmetry": 0.24, "isotope": "17O", "quadrupole_coupling_size_MHz": 6.91, "highest_NQR_line_MHz": 2.05}, "O2": {"Vzz_1e21_V_per_m2": 7.51, "asymmetry": 0.08, "isotope": "17O", "quadrupole_coupling_size_MHz": 4.65, "highest_NQR_line_MHz": 1.39}, "O3": {"Vzz_1e21_V_per_m2": 10.5, "asymmetry": 0.31, "isotope": "17O", "quadrupole_coupling_size_MHz": 6.47, "highest_NQR_line_MHz": 1.91}}}, "ground_state": {"method": "r²SCAN", "program": "dft", "energy_above_hull_meV_per_atom": 4, "magnetic_order": "antiferromagnetic"}, "notes_on_the_results": {"notes": ["By Löwdin's projections in the DFT code, Os's d orbitals hold 5.91 electrons, and dxy + dx²−y² − (dxz + dyz)/2 − dz² is −0.55, with z along the axis of Vzz. These counts move charge from anions to cations, so they compare only between sites with like neighbours, and to about 0.03 electron. A positive imbalance makes Vzz more positive, but uneven p orbitals, which aren't counted, often outweigh it.", "The remaining notes are on the crystal's structure and ground state.", "Without a U, the gap in r²SCAN of a compound with moments on an open d shell can be several times too narrow.", "By the formula's charges, its Os has four 5d electrons, and in an octahedron spin–orbit coupling usually leaves such an ion with no moment (J = 0). So the real crystal may well have no moments on Os, and no order of them. In our tests K₂OsBr₆ and Ba₂YIrO₆ kept their moments even with the coupling, though both are really non-magnetic (Warzanowski et al., doi:10.1103/PhysRevB.108.125120, 2023; and Hammerath et al., arXiv:1707.06027, 2017)."]}, "run_times": {"this_property": ["r²SCAN single point with electric field gradients (24 atoms, 128 k-points, spin-polarised): 32 s on 16 vCPUs (Intel Xeon).", "r²SCAN single point (24 atoms, 128 k-points, spin-polarised): 48 s on 16 vCPUs (AMD EPYC).", "Together these used 21 vCPU-minutes."]}}